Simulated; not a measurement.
{"formula": "ReFeP", "space_group": "Pnma", "property": "surface energy and work function", "of": {"face": "(1 0 0)", "termination": "P, with Fe at 0.73 Å beneath it as cut"}, "method": {"name": "r²SCAN on a slab", "program": "dft", "known_error": "In our r²SCAN tests, work functions were 0.2 eV too low on average and up to 0.7 (37 faces of 16 crystals), and five elements' mean surface energies within 21% of measurement; compounds' are untested."}, "notes": ["The slab has no spin, so any moment that Fe would take up at the face is left out.", "The surface stress is rough: in our test on one face of a metal, it went from 0.8 to 1.9 N/m with the mesh and the thickness.", "The cut isn't flat, but goes round some atoms.", "The cut breaks 24.6 Fe–P (2.15 to 2.31 Å), 24.6 Re–Fe (2.71 to 2.73 Å), 16.4 Re–P (2.60 Å) and 8.2 Re–Re (3.06 Å) bonds per nm², for the two new faces together.", "The slab is bare and stoichiometric. A learned potential (PET-OMat) chose its cut and starting positions, from which r²SCAN relaxed it. A reconstruction may have been missed, and no other thickness was tried.", "The values leave out spin–orbit coupling.", "The remaining notes are on the crystal's structure and ground state.", "r²SCAN puts the magnetic metals Cr, Fe and Co too low in energy beside many of their compounds, so one that has been made can seem unstable, most of all where that element is among its competing phases."], "structure": {"cell": {"a": 5.712, "b": 3.745, "c": 6.518}, "sites": [["Re", "4c", 0.0325, 0.25, 0.1648], ["Fe", "4c", 0.1389, 0.25, 0.568], ["P", "4c", 0.2666, 0.25, 0.8787]], "relaxed_in": "r²SCAN", "starting_structure": "a calculated one from the Materials Cloud three-dimensional crystals database, as copied in the data set Massive Atomic Diversity", "slab": {"atoms": 24, "thickness_A": 11.4, "surface_cell": {"a": 3.75, "b": 6.52, "gamma": 90.0}}}, "values": {"surface_energy_J_per_m2": 2.97, "work_function_eV": 4.85, "tensile_surface_stress_averaged_over_directions_N_per_m": 2.3, "outer_atoms_move_out_from_slab_middle_A": {"P": -0.17}}, "ground_state": {"method": "r²SCAN", "program": "dft", "energy_above_hull_meV_per_atom": 51, "magnetic_order": "none"}, "run_times": {"this_property": ["The learned potential PET-OMat, first guess at the structure, which DFT may not use (12 atoms): 16 s on 4 vCPUs (AMD EPYC).", "The learned potential PET-OMat, screening and relaxations of candidate slabs, 3 runs (at most 112 atoms): from 45 s (1 face) to 4.8 min (13 faces) on 16 vCPUs (AMD EPYC), summing to 6.4 min.", "r²SCAN relaxation in a fixed cell, 3 runs (cell with vacuum, 6 steps): from 28 s (24 atoms, 70 k-points) to 78 s (60 atoms, 24 k-points) on 16 vCPUs, summing to 2.4 min.", "r²SCAN single point, 6 runs: from 10 s (12 atoms, 1,500 k-points) to 93 s (60 atoms, 54 k-points, cell with vacuum) on 16 vCPUs, summing to 3.2 min.", "Together these used 3.2 vCPU-hours.", "These runs were for 3 cuts of its faces together."]}}